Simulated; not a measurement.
{"formula": "InPuO4(OH)2", "space_group": "P-1", "property": "relaxed structure and formation energy", "method": {"name": "r²SCAN+U (U = 1 eV on Pu)", "program": "dft", "known_error": "On 18 oxides and halides of Np and Pu in our tests, each left out of the fit of its elements' energies, it missed measured formation enthalpies by 0.04 eV per atom on average, but, partly against estimated enthalpies, it put some halides 0.05 to 0.27 too low."}, "notes": ["A learned potential took the relaxation's first steps, and DFT finished it. No distortion of lower symmetry was looked for, except any that an order of spins or orbitals brings, so the crystal may be unstable against one.", "The values with spin–orbit coupling rest on a further run, with no atom moved and the spins started along c. All the others leave it out.", "The hull is built from a list of measured and predicted phases of these elements, in the same method. Most of those were relaxed by a learned potential and then loosely by DFT, which in a few left the potential's cell as it was.", "The energies of the metals with a U, and of O₂, F₂ and Cl₂, each have a shift that is fitted to measured formation enthalpies.", "The density takes Pu's mass number as 244.", "The formation energy leaves out zero-point energy, which matters with so much hydrogen.", "A label such as O1 counts that element's sites, in the structure's order.", "Our list of phases has no other structure of this formula, so none was compared.", "The moments on plutonium are the spins alone, without the orbital moment, which opposes the spin and is usually as large or larger. The real moments on plutonium, and their order, may be quite different, or they may vanish.", "Plutonium has no stable isotope, so this crystal is radioactive.", "Its gap is called direct or indirect in the zone of the magnetic cell, which is twice as large as the crystal's primitive cell and folds its bands.", "The formation energy isn't corrected for spin–orbit coupling.", "In our tests on NpO₂ and PuO₂, the gap in r²SCAN+U was 0.9 to 1.4 eV too narrow (against the measured gaps in McCleskey et al., J. Appl. Phys. 113, 013515, 2013).", "With spin–orbit coupling a gap in r²SCAN+U is usually too narrow, so it needn't be nearer the real one than the gap without.", "r²SCAN+U can choose the wrong magnetic order, or give one to a crystal that really has none."], "caution": "Some of these results are doubtful; see the notes after them.", "values": {"formation_energy_eV_per_atom": -1.774, "energy_above_hull_meV_per_atom": 143, "band_gap_eV": 1.88, "gap_is_direct": false, "least_direct_gap_eV": 1.95, "density_g_per_cm3": 6.57, "volume_Å3_per_atom": 11.55, "magnetic_order": "antiferromagnetic", "kind_of_order_is_decided_in_this_method": true, "net_moment_μB_per_formula_unit": 0.0, "band_gap_with_spin_orbit_eV": 1.7, "dimensions_of_bonding": 3, "is_polar": false, "nearest_neighbours_Å": {"O–H": 0.97, "Pu–O": 1.88, "In–O": 2.08}, "neighbours": {"In": "6 O (2 at 2.08, 2 at 2.20 and 2 at 2.21 Å) [InO₆ octahedron]", "Pu": "6 O (4 at 1.88 and 2 at 2.32 Å) [PuO₆ octahedron, uneven bonds]", "O1": "1 H at 0.97 Å, 1 In at 2.08 Å and 1 Pu at 2.32 Å", "O2": "1 Pu at 1.88 Å and 1 In at 2.21 Å", "O3": "1 Pu at 1.88 Å and 1 In at 2.20 Å", "H": "1 O at 0.97 Å, facing 1 O at 2.22 Å (O–H···O 139°)"}, "shortest_distances_of_other_pairs_Å": {"In–Pu": 3.77}, "lowest_mixture_of_other_formulas": [{"formula": "In(OH)3", "space_group": "R-3", "share_of_atoms": 0.35, "formation_energy_eV_per_atom": -1.437, "structure_is_from": "the Materials Project"}, {"formula": "PuO2", "space_group": "Fm-3m", "share_of_atoms": 0.3, "formation_energy_eV_per_atom": -3.613, "structure_is_from": "the Materials Project"}, {"formula": "InO(OH)", "space_group": "Pmn2_1", "share_of_atoms": 0.2, "formation_energy_eV_per_atom": -1.649, "structure_is_from": "the Materials Project"}, {"formula": "O2", "share_of_atoms": 0.15}], "energy_above_that_mixture_meV_per_atom": 143}, "structure": {"cell": {"a": 5.039, "b": 5.167, "c": 5.654, "alpha": 63.05, "beta": 67.77, "gamma": 64.72}, "sites": [["In", "1a", 0, 0, 0], ["Pu", "1h", 0.5, 0.5, 0.5], ["O", "2i", 0.0806, 0.7575, 0.7566], ["O", "2i", 0.2663, 0.5799, 0.2686], ["O", "2i", 0.4002, 0.1391, 0.7312], ["H", "2i", 0.1045, 0.2569, 0.2442]], "relaxed_in": "r²SCAN+U (U = 1 eV on Pu)", "before_relaxation": {"source": "a calculated one from the Alexandria database", "space_group": "P-1", "cell": {"a": 5.198, "b": 5.336, "c": 5.745, "alpha": 62.51, "beta": 66.73, "gamma": 64.21}, "sites": [["In", "1a", 0, 0, 0], ["Pu", "1h", 0.5, 0.5, 0.5], ["O", "2i", 0.0908, 0.7563, 0.7567], ["O", "2i", 0.2653, 0.5936, 0.2694], ["O", "2i", 0.3886, 0.149, 0.7316], ["H", "2i", 0.0924, 0.2559, 0.242]]}}, "notes_on_the_results": {"notes": ["The lowest orders that were compared lie within 1 meV per magnetic atom of each other, so in this method the crystal would order only below about 10 K, if at all, unless other pairs of spins couple more strongly.", "Through its 6 O, In shares corners with 6 Pu. Through its 6 O, Pu shares corners with 6 In.", "The formation energy is relative to tetragonal In, Pu's fitted energy, O₂'s fitted energy and H₂ molecules.", "Occupations of the f shells' natural orbitals, out of 1 for each spin, with U = 1 eV on Pu: Pu, majority 0.99, 0.58, 0.57, 0.28, 0.26, 0.22, 0.19 and minority 0.48, 0.47, 0.24, 0.22, 0.20, 0.18, 0.00. These 5f orbitals are found without spin–orbit coupling, which would mix them, so the real states are combinations of them.", "The electrons with a U may settle in several states, and this is the lowest that a search found in this cell."]}, "run_times": {"relaxation_and_ground_state": ["The learned potential PET-OMat, first guess at the structure, which DFT may not use (10 atoms): 12 s on 4 vCPUs (AMD EPYC).", "r²SCAN+U single point, 9 runs: from 14 s (20 atoms, 24 k-points, spin-polarised, light settings) to 49 s (10 atoms, 80 k-points, spin-polarised) on 4 vCPUs (Intel Xeon), summing to 4.1 min.", "r²SCAN+U single point, 11 runs (spin-polarised): from 5 s (20 atoms, 40 k-points, light settings) to 56 s (20 atoms, 192 k-points) on 16 vCPUs, summing to 3.7 min.", "r²SCAN+U search for the lowest filling of the orbitals, 2 runs (spin-polarised, light settings): 16 s (20 atoms, 12 k-points) and 18 s (10 atoms, 3×3×3 k-mesh) on 4 vCPUs (Intel Xeon).", "r²SCAN+U relaxation (10 atoms, 80 k-points, spin-polarised, 9 steps): 53 s on 16 vCPUs (Intel Xeon).", "r²SCAN+U single point with band energies, 4 runs (20 atoms, spin-polarised): from 38 s (32 k-points, bands at 12 k-points) to 90 s (192 k-points, bands at 30 k-points) on 16 vCPUs (Intel Xeon), summing to 4.7 min.", "r²SCAN+U+SOC single point with band energies, 2 runs (20 atoms, 32 k-points): 1.9 min (bands at 12 k-points) and 13 min (with a search for the band edges over many further k-points) on 16 vCPUs (Intel Xeon).", "Together these used 6.8 vCPU-hours."]}}